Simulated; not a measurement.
{"formula": "Sc4AsP3", "space_group": "Cmmm", "property": "optical response and colour of a metal", "method": {"name": "r²SCAN", "program": "dft", "known_error": "In our tests on 21 metals, its reflectance near 633 nm missed the measured one by 4 percentage points in the median, but by 19 to 28 in copper, TiN and AuAl₂, and in an earlier test by 38 in VN."}, "notes": ["The spectrum is that of independent particles, without local fields or spin–orbit coupling. The free electrons' damping isn't calculated, but taken as 0.1 eV. The transitions between bands are smeared by 0.1 eV, and their lifetimes, which would smooth peaks and dips, are left out.", "A reflectance is a flat surface's at normal incidence, and the colour is that of its mirror reflection in daylight. They and ε are means over polarisations. The film is free-standing and has that mean ε, and the sunlight is AM1.5G. The sphere is far smaller than the wavelength, and a value for a range is a mean over photon energy.", "The lowest plasmon is taken as the first energy at which ε₁ rises through zero with an ε₂ under 2, or under 5 if that zero is sharp. The strongest peak of energy loss can lie far higher."], "values": {"unscreened_plasma_energy_of_free_electrons_eV": 2.57, "polarisation_of_plasmon_and_onset": "none, as they are those of the mean ε", "lowest_plasmon_eV": 0.65, "interband_onset_eV": null, "width_of_clear_window_above_plasmon_eV": 0.0, "reflectance_percent": {"450 nm": 39, "550 nm": 41, "633 nm": 42, "650 nm": 42}, "permittivity_at_633_nm": {"ε1": 8.0, "ε2": 14}, "interband_ε2": {"0.5 eV": 2.9, "0.75 eV": 0.57, "1 eV": 4.2, "1.25 eV": 16, "1.5 eV": 16, "2 eV": 14, "3 eV": 11, "5 eV": 11}, "colour_CIELAB": {"L*": 70, "a*": 0, "b*": 2, "C*": 2}, "sunlight_absorbed_by_an_opaque_piece_percent": 58, "daylight_through_a_10_nm_film_percent": 32, "width_of_hyperbolic_range_eV": 0.0, "absorption_of_a_small_sphere_in_water_um2_per_um3": {"400 to 700 nm": 13, "700 to 1350 nm": 3.9}, "mean_interband_ε2_from_800_to_2500_nm": 7.9}, "structure": {"cell": {"a": 7.58, "b": 10.716, "c": 3.787}, "sites": [["Sc", "4g", 0.2451, 0, 0], ["Sc", "4j", 0, 0.2476, 0.5], ["As", "2c", 0.5, 0, 0.5], ["P", "2d", 0, 0, 0.5], ["P", "4e", 0.25, 0.25, 0]], "relaxed_in": "r²SCAN", "starting_structure": "a calculated one from the Alexandria database"}, "ground_state": {"method": "r²SCAN", "program": "dft", "energy_above_hull_meV_per_atom": 4, "magnetic_order": "none"}, "notes_on_the_results": {"notes": ["The free electrons' plasma energy is 2.57 eV (2.5 along a, 2.7 along b and 2.5 along c). With the transitions between bands, the lowest plasmon lies at 0.65 eV, where the mean ε₁ rises through zero and ε₂, with the free electrons' part, is 3.5. With such a loss a zero counts only if its width is under a fifth of its energy, and this one's width is 0.10 eV, which depends on the assumed damping. By axis, the lowest plasmons are: 0.64 eV along a, 0.64 eV along b and 0.65 eV along c.", "Up to 8 eV, the mean ε₂ of the transitions between bands has local peaks of 16 at 1.4 eV and 7.6 at 7.2 eV. It is already over 1 at 0.3 eV, the lowest energy that is looked at, so no onset is given. But it falls under 1 higher up. Counting only energies below 5 eV, it stays there longest from 0.67 eV, and that stretch ends at 0.90 eV. It is over 1 at the plasmon, so no clear window, in which it would stay under 1, opens there.", "Between 0.5 and 5 eV, a small sphere of it in water absorbs with its most prominent peak at 0.61 eV, where its cross-section for each volume is 15 μm² per μm³ and ε is −2.5 + 4.1i for the polarisation that absorbs most. By 5 eV that cross-section has risen further, to 48. The sphere's plasmon needs ε₁ near −3.5 and a small ε₂."]}, "run_times": {"this_property": ["r²SCAN single point with independent-particle optics (8 atoms, 384 k-points, 65 empty bands, k·p interpolation between the k-points): 21 min on 4 vCPUs (AMD EPYC)."]}}